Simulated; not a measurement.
{"formula": "Pd2HfAl", "space_group": "Fm-3m", "property": "relaxed structure and ground state", "method": {"name": "r²SCAN", "program": "VASP 6.6.1", "in_general": "The crystal is relaxed with density functional theory in VASP, a plane-wave PAW code, using r²SCAN, a meta-GGA functional, with spin. DFT starts from a learned potential's guess (PET-MAD or PET-OMat) where that lies near the starting structure, and from the starting structure too where the guess goes far. A few collinear magnetic orders are tried wherever a moment survives, and the relaxation keeps the starting symmetry unless such an order lowers it. All this is at 0 K, for perfectly ordered crystals, without zero-point energy, spin–orbit coupling, a Hubbard U or long-range dispersion forces. VASP gives the energies, forces and stresses, and our own optimiser moves the atoms and the cell, with the stress corrected for the finite cutoff.", "caveats": ["In tests, the formation energies of hafnium's oxides and nitrides differed by up to 0.07 eV per atom between programs that used the same functional."]}, "structure": {"cell": {"a": 6.379}, "sites": [["Pd", "8c", 0.25, 0.25, 0.25], ["Hf", "4a", 0, 0, 0], ["Al", "4b", 0.5, 0.5, 0.5]], "relaxed_in": "r²SCAN", "starting_structure": "a calculated one from the Materials Project", "before_relaxation": {"space_group": "Fm-3m", "cell": {"a": 6.379}, "sites": [["Pd", "8c", 0.25, 0.25, 0.25], ["Hf", "4a", 0, 0, 0], ["Al", "4b", 0.5, 0.5, 0.5]]}}, "values": {"volume_Å3_per_atom": 16.22, "density_g_per_cm3": 10.7, "formation_energy_eV_per_atom": -0.846, "cohesive_energy_eV_per_atom": 5.4, "band_gap_eV": 0.0, "magnetic_order": "none"}, "notes_on_the_results": {"notes": ["Relaxed Pd₂HfAl: space group Fm-3m, 4 atoms in the primitive cell, 16.22 Å³ per atom, 10.70 g/cm³", "Neighbours: Pd has 4 Al at 2.76 Å, 4 Hf at 2.76 Å and 6 Pd at 3.19 Å. Hf has 8 Pd at 2.76 Å and 6 Al at 3.19 Å. Al has 8 Pd at 2.76 Å and 6 Hf at 3.19 Å.", "Formation energy: −0.846 eV per atom, from fcc Pd (space group Fm-3m, ferromagnetic in r²SCAN, unlike the real metal; the moments lower it by about 10 meV per atom), hcp Hf (space group P6_3/mmc) and fcc Al (space group Fm-3m).", "Cohesive energy: 5.40 eV per atom, from free atoms. The elements' own are Pd 4.09, Hf 6.43, Al 3.60. These all leave out spin–orbit coupling, which usually lowers a free atom's energy more than a bound one's, and so would probably lower the crystal's cohesive energy.", "Magnetism: no moments. No lower state came from starting with parallel spins.", "Band gap (r²SCAN): none, so it is a metal. The density of states at the Fermi level, averaged over about 0.1 eV, is 0.55 per eV per atom."]}, "run_times": {"this_calculation": ["VASP, r²SCAN single point, 3 runs (4 atoms, light settings): from 36 s (7×7×7 k-mesh) to 66 s (7×7×7 k-mesh, spin-polarised) on 4 vCPUs (AMD EPYC), summing to 2.4 min.", "The learned potential PET-OMat, finite-difference Hessian to precondition DFT's relaxation, 2 runs (4 atoms): 7 to 8 s each on 4 vCPUs (Intel Xeon).", "VASP, r²SCAN relaxation, 2 runs (4 atoms, 2 steps): 81 s (7×7×7 k-mesh) and 2.9 min (12×12×12 k-mesh) on 4 vCPUs (AMD EPYC).", "VASP, r²SCAN single point with band energies (4 atoms, 9×9×9 k-mesh, bands at 72 k-points): 80 s on 4 vCPUs (AMD EPYC).", "Together these used 33 vCPU-minutes."]}}